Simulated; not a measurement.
{"subject": "A step of wet etching: the Si–O bond of Si(OH)₂F–OSi(OH)₃, attacked in water by HO₂⁻, keeping its O–O bond, with 3 further water molecules", "context": "The cluster is a free molecule that stands for one site of SiO₂, with no lattice to hold it. The etchant is met in the SC-1 clean. Clusters and etchants are crossed systematically, so this needn't be a workable etch, and one step's rate isn't a film's etch rate.", "cluster_smiles": "O[Si](O)(O)[O:2][Si:1](O)(O)F", "etchant_smiles": "[O-:3]O", "numbered_atoms": "1 is the centre, 2 leaves it, and 3 or an atom like it attacks. Protons on N, O, S and halogens are free to move, so the names are of the starting forms.", "total_charge": -1, "method": {"search": "A learned potential (OrbMol-v2), with a correction for the solvent that we fitted to DFT, searched at random for the complexes, intermediates and saddles, with protons passing directly or by way of the other molecules. It kept only paths on which the named etchant breaks the named bond, though a water may bind the centre too, and which leave the cluster's other bonds whole. So an attack by another of the molecules, on another bond or on a capping group may be faster. Most of that search ran on a quicker network that we taught to copy the potential, which then refined the lowest. All structures are closed shells, so no path by way of radicals, or of the solid's own electrons and holes, was searched.", "structures_and_vibrations": "B3LYP-D4 in PySCF, in a C-PCM continuum of water with SMD's radii (but at least 2 Å for metals), then converged the lowest candidates, followed each saddle downhill to both its ends by relaxations in short steps, and gave the vibrations, by differences of its forces. Its basis is def2-SVP on H to F, and def2-TZVP on heavier atoms without the main groups' f functions, with diffuse functions on N, chalcogens and halogens. Every structure, vibration and energy here is from DFT or beyond. ", "energies": "Final energies are single points by PySCF, in the def2-TZVPD basis with density fitting, in SMD's continuum of water at 25 °C, with SMD18's radii for Br and I and at least 2 Å for each metal. Elements past Kr have def2's scalar-relativistic core potentials, and there is no other relativity, no spin–orbit coupling and no counterpoise correction. The second continuum is C-PCM, with 1.2 times the van der Waals radii (1.32 Å for H, and at least 2.4 Å for metals) and no surface tensions. The values in a vacuum are on the same structures. There most ions with two or more negative charges don't bind their last electrons, which only the basis holds in. CCSD(T) is a composite estimate of its basis limit in a vacuum, with ωB97M-V's solvation energy added: Hartree–Fock in quadruple zeta, MP2's correlation extrapolated from triple and quadruple zeta (both by PySCF), and Psi4's DLPNO-CCSD(T) less its local MP2 in triple zeta, with its normal cut-offs, but for a tight one on pairs and looser ones on triples. The bases are jun-cc-pV(n+d)Z for H, B to F and Al to Cl, cc-pwCVnZ for the d block, and aug-cc-pwCVnZ less its highest diffuse shell for the heavier p block, with core potentials from Cu on. The d block's outer cores and the heavier p block's d shells are correlated, and other cores are frozen. On 14 small reactions of ours, the local approximation was 0.014 eV (0.6% of their mean size) from canonical CCSD(T) on average, and at most 0.04 eV (3%), and bound every complex a little too weakly.", "charges_and_bond_orders": "Charges, Wiberg's bond orders (both in intrinsic atomic orbitals) and frontier levels are ωB97M-V's in SMD. Atoms are numbered by their lines in that point's own structure, and angles are in degrees.", "free_energies": "A free energy adds to each method's energy the zero-point and thermal terms of a rigid rotor and harmonic oscillator, with Grimme's free-rotor entropy for soft modes, at 1 mol/L. Each state is the lowest arrangement that was found for it, with no symmetry number or entropy of conformers, so values are for one bond. Changes of conformer and of hydrogen bonds, the moves of protons away from an intermediate's centre or within the reactants' and products' complexes, and a metal's uptake of water are all taken to be fast.", "barriers_and_rates": "The barrier is the largest rise in free energy along the path, from the separate reactants, their complex, or any intermediate that is reached before that rise's top. B3LYP-D4, with estimated thermal terms, judges which minima off the path are so reached. But where such a minimum seemed deep enough to raise the barrier, and its way in lay within about 30 kJ/mol of that top, ωB97M-V at 25 °C settles it for all methods. Every method's barrier is along the path that is lowest by ωB97M-V, which needn't be its own lowest. Rates are Eyring's, with no tunnelling or recrossing. The continuum is that of pure water at 25 °C at every temperature, which is a rough stand-in for a hot or concentrated bath, and its own entropy is counted in the energy. Bringing molecules together costs a gas's entropy here, so a barrier from the separate reactants probably grows too fast with temperature, by roughly 15 kJ/mol in 100 K, and these rates give no reliable activation energy."}, "known_errors": "These calculations missed their check against measurements, in every method. On 31 measured rates of molecules in water, ωB97M-V's barriers are 13 kJ/mol (17%) off on average, which is over a hundredfold in rate. It orders 49 of 53 clearly different pairs of molecules' rates rightly, but its differences are about as far off as the measured ones are large. Against 19 etch rates of Si, Ge and their compounds, each taken as one site's barrier, it's 27 kJ/mol (30%) off, and orders only 16 of 21 clear pairs rightly, so it doesn't predict selectivities. Its 22 activation energies are 30 kJ/mol (51%) too low on average. No molecule tested an oxidation, fluoride's attack on Si, or any bond of Si or Ge but Si–O, and nothing tested HfO₂, ZrO₂, a low-k film or any III–V compound but AlN. For Si–O bonds, ωB97M-V's barriers are 13 kJ/mol (19%) too high on average for four methylsiloxanes with H₃O⁺ and OH⁻, but 30 (30%) too low against six etch rates of silica. In our own tests, three new searches in place of the one, with an earlier and less thorough way of following them up, moved 102 barriers by 4 kJ/mol (6%) on average, 13 of them by over 10, and by at most 26. Converging and vibrating the structures again in a triple-zeta basis on every atom moved 21 smaller cases' barriers by 1.2 kJ/mol (1.4%) on average, and by at most 4. The forces leave out the grid's response. Adding it, on a finer grid, moved 34 structures' free energies by 0.3 kJ/mol on average (0.4% of a typical barrier), and by at most 3.", "separate_reactants": {"about": "The zero of every level is the cluster alone at 1 mol/L, and the etchant together with its waters at 1 mol/L, each in the continuum. The etchant's waters are arranged as in a further search, for forms with fewer hydrogen bonds, whose softer vibrations lower the free energy. ", "cluster": {"centre": "Si6", "centre's_charge": 2.04, "centre's_neighbours": [{"atoms": "Si6–O5", "group": "O(Si), which leaves", "length_ang": 1.609, "bond_order": 0.73, "charge": -1.03, "hydrogen_bonds_accepted": 0}, {"atoms": "Si6–O7", "group": "OH", "length_ang": 1.621, "bond_order": 0.78, "charge": -0.91, "hydrogen_bonds_accepted": 0, "angle_from_the_leaving_atom": 114}, {"atoms": "Si6–O8", "group": "OH", "length_ang": 1.618, "bond_order": 0.78, "charge": -0.91, "hydrogen_bonds_accepted": 0, "angle_from_the_leaving_atom": 109}, {"atoms": "Si6–F9", "group": "F", "length_ang": 1.608, "bond_order": 0.63, "charge": -0.58, "hydrogen_bonds_accepted": 0, "angle_from_the_leaving_atom": 106}], "highest_filled_eV": -11.588, "lowest_empty_eV": 0.46, "imaginary_modes_counted_as_real_per_cm": ["20i"]}, "etchant_with_its_waters": {"molecules": "HO₂⁻ + 3 H₂O", "highest_filled_eV": -8.871, "imaginary_modes_counted_as_real_per_cm": ["54i"]}}, "mechanism": "associative: the centre takes a new group, and the bond breaks afterwards", "lowest_path_found": [{"point": "the reactants' complex", "molecules": "Si₂H₄O₆F⁻ + H₂O₂ + 3 H₂O", "free_energy_at_25_C_kJ_per_mol": {"ωB97M-V": -18.1, "PBE0-D3(BJ)": -25.1, "r²SCAN-D4": -28.2, "LC-ωPBE-D3(BJ)": -12.3, "ωB97M-V in C-PCM": -27.0}, "energy_without_thermal_terms_by_ωB97M-V_kJ_per_mol": -118.6, "centre": "Si6", "centre's_charge": 1.94, "centre's_neighbours": [{"atoms": "Si6–O5", "group": "O(Si), which leaves", "length_ang": 1.642, "bond_order": 0.68, "charge": -1.03, "hydrogen_bonds_accepted": 0}, {"atoms": "Si6–O7", "group": "O", "length_ang": 1.576, "bond_order": 0.99, "charge": -1.08, "hydrogen_bonds_accepted": 2, "angle_from_the_leaving_atom": 115}, {"atoms": "Si6–O8", "group": "OH", "length_ang": 1.653, "bond_order": 0.71, "charge": -0.92, "hydrogen_bonds_accepted": 1, "angle_from_the_leaving_atom": 108}, {"atoms": "Si6–F9", "group": "F", "length_ang": 1.623, "bond_order": 0.6, "charge": -0.6, "hydrogen_bonds_accepted": 0, "angle_from_the_leaving_atom": 102}]}, {"point": "saddle 1", "what": "Between the two ends of its descents, Si6–O10 forms.", "unstable_mode_per_cm": "155i", "that_mode_mostly_changes": ["Si6–O10"], "free_energy_at_25_C_kJ_per_mol": {"ωB97M-V": 11.6, "PBE0-D3(BJ)": 9.1, "r²SCAN-D4": 2.0, "LC-ωPBE-D3(BJ)": 19.4, "ωB97M-V in C-PCM": 1.8}, "energy_without_thermal_terms_by_ωB97M-V_kJ_per_mol": -87.5, "centre": "Si6", "centre's_charge": 1.95, "centre's_neighbours": [{"atoms": "Si6–O5", "group": "O(Si), which leaves", "length_ang": 1.634, "bond_order": 0.7, "charge": -1.02, "hydrogen_bonds_accepted": 0}, {"atoms": "Si6–O7", "group": "OH", "length_ang": 1.643, "bond_order": 0.74, "charge": -0.91, "hydrogen_bonds_accepted": 1, "angle_from_the_leaving_atom": 116}, {"atoms": "Si6–O8", "group": "OH", "length_ang": 1.643, "bond_order": 0.75, "charge": -0.92, "hydrogen_bonds_accepted": 0, "angle_from_the_leaving_atom": 117}, {"atoms": "Si6–F9", "group": "F", "length_ang": 1.639, "bond_order": 0.57, "charge": -0.62, "hydrogen_bonds_accepted": 0, "angle_from_the_leaving_atom": 99}, {"atoms": "Si6–O10", "group": "O(O)", "length_ang": 2.372, "bond_order": 0.21, "charge": -0.59, "hydrogen_bonds_accepted": 1, "angle_from_the_leaving_atom": 85}]}, {"point": "intermediate 1", "what": "an adduct", "molecules": "Si₂H₆O₈F⁻ + 3 H₂O", "free_energy_at_25_C_kJ_per_mol": {"ωB97M-V": -18.0, "PBE0-D3(BJ)": -14.1, "r²SCAN-D4": -22.7, "LC-ωPBE-D3(BJ)": -10.4, "ωB97M-V in C-PCM": -23.6}, "energy_without_thermal_terms_by_ωB97M-V_kJ_per_mol": -119.9, "centre": "Si6", "centre's_charge": 1.91, "centre's_neighbours": [{"atoms": "Si6–O5", "group": "O(Si), which leaves", "length_ang": 1.667, "bond_order": 0.65, "charge": -1.02, "hydrogen_bonds_accepted": 0}, {"atoms": "Si6–O7", "group": "OH", "length_ang": 1.666, "bond_order": 0.73, "charge": -0.91, "hydrogen_bonds_accepted": 0, "angle_from_the_leaving_atom": 116}, {"atoms": "Si6–O8", "group": "OH", "length_ang": 1.683, "bond_order": 0.67, "charge": -0.88, "hydrogen_bonds_accepted": 1, "angle_from_the_leaving_atom": 120}, {"atoms": "Si6–F9", "group": "F", "length_ang": 1.711, "bond_order": 0.48, "charge": -0.62, "hydrogen_bonds_accepted": 1, "angle_from_the_leaving_atom": 93}, {"atoms": "Si6–O10", "group": "O(O)", "length_ang": 1.833, "bond_order": 0.48, "charge": -0.55, "hydrogen_bonds_accepted": 1, "angle_from_the_leaving_atom": 91}]}, {"point": "saddle 2", "what": "Between the two ends of its descents, Si6–O5 breaks.", "unstable_mode_per_cm": "107i", "that_mode_mostly_changes": ["O5–Si6"], "free_energy_at_25_C_kJ_per_mol": {"ωB97M-V": 36.9, "PBE0-D3(BJ)": 33.6, "r²SCAN-D4": 26.1, "LC-ωPBE-D3(BJ)": 43.5, "ωB97M-V in C-PCM": 26.2}, "energy_without_thermal_terms_by_ωB97M-V_kJ_per_mol": -58.3, "centre": "Si6", "centre's_charge": 1.93, "centre's_neighbours": [{"atoms": "Si6–O5", "group": "O(Si), which leaves", "length_ang": 2.35, "bond_order": 0.21, "charge": -1.03, "hydrogen_bonds_accepted": 2}, {"atoms": "Si6–O7", "group": "OH", "length_ang": 1.629, "bond_order": 0.78, "charge": -0.93, "hydrogen_bonds_accepted": 0, "angle_from_the_leaving_atom": 86}, {"atoms": "Si6–O8", "group": "OH", "length_ang": 1.63, "bond_order": 0.77, "charge": -0.92, "hydrogen_bonds_accepted": 0, "angle_from_the_leaving_atom": 85}, {"atoms": "Si6–F9", "group": "F", "length_ang": 1.644, "bond_order": 0.55, "charge": -0.62, "hydrogen_bonds_accepted": 0, "angle_from_the_leaving_atom": 174}, {"atoms": "Si6–O10", "group": "O(O)", "length_ang": 1.69, "bond_order": 0.68, "charge": -0.57, "hydrogen_bonds_accepted": 0, "angle_from_the_leaving_atom": 83}]}, {"point": "the products' complex", "molecules": "SiH₄O₅F⁻ + SiH₄O₄ + 2 H₂O", "free_energy_at_25_C_kJ_per_mol": {"ωB97M-V": -9.2, "PBE0-D3(BJ)": -5.4, "r²SCAN-D4": -12.4, "LC-ωPBE-D3(BJ)": -1.8, "ωB97M-V in C-PCM": -16.6}, "energy_without_thermal_terms_by_ωB97M-V_kJ_per_mol": -106.8, "centre": "Si6", "centre's_charge": 1.91, "centre's_neighbours": [{"atoms": "Si6–O5", "group": "OH(Si), which leaves", "length_ang": 3.726, "bond_order": 0, "charge": -0.95, "hydrogen_bonds_accepted": 0}, {"atoms": "Si6–O7", "group": "OH", "length_ang": 1.674, "bond_order": 0.7, "charge": -0.91, "hydrogen_bonds_accepted": 0}, {"atoms": "Si6–O8", "group": "OH", "length_ang": 1.684, "bond_order": 0.67, "charge": -0.88, "hydrogen_bonds_accepted": 1}, {"atoms": "Si6–F9", "group": "F", "length_ang": 1.71, "bond_order": 0.5, "charge": -0.65, "hydrogen_bonds_accepted": 0}, {"atoms": "Si6–O11", "group": "O(O)", "length_ang": 1.806, "bond_order": 0.49, "charge": -0.55, "hydrogen_bonds_accepted": 1}, {"atoms": "Si6–O14", "group": "OH", "length_ang": 1.685, "bond_order": 0.66, "charge": -0.88, "hydrogen_bonds_accepted": 1}]}], "barrier": {"at_25_C_kJ_per_mol": {"ωB97M-V": 55.0, "PBE0-D3(BJ)": 58.7, "r²SCAN-D4": 54.3, "LC-ωPBE-D3(BJ)": 55.8, "ωB97M-V in C-PCM": 53.1}, "range_over_the_methods_kJ_per_mol": 5.6, "that_range_as_percent_of_ωB97M-V's_barrier": 10, "by_ωB97M-V_it_runs": "from the reactants' complex to saddle 2", "its_parts_by_ωB97M-V_kJ_per_mol": {"energy_in_a_vacuum": 66.8, "the_continuum": -6.5, "zero_point_energy": -4.8, "thermal_enthalpy": -0.9, "minus_T_times_entropy": 0.4}, "the_same_rise_by_the_structures'_B3LYP-D4_kJ_per_mol": 64.4}, "rates": [{"celsius": 25, "barrier_by_ωB97M-V_kJ_per_mol": 55.0, "log10_of_the_rate_per_second_with_1_mol_per_L_of_etchant": {"ωB97M-V": 3.2, "PBE0-D3(BJ)": 2.5, "r²SCAN-D4": 3.3, "LC-ωPBE-D3(BJ)": 3.0, "ωB97M-V in C-PCM": 3.5}, "log10_of_the_dilute_rate_constant_from_the_separate_reactants_by_ωB97M-V_L_per_mol_s": 6.3}, {"celsius": 80, "barrier_by_ωB97M-V_kJ_per_mol": 55.1, "log10_of_the_rate_per_second_with_1_mol_per_L_of_etchant": {"ωB97M-V": 4.7, "PBE0-D3(BJ)": 4.2, "r²SCAN-D4": 4.8, "LC-ωPBE-D3(BJ)": 4.3, "ωB97M-V in C-PCM": 5.0}}], "net_reaction": {"about": "That bond's reaction with the neutral reagent, between separate molecules in the continuum with no explicit water, each at 1 mol/L but for water, which is pure. Against eight measured equilibria, ωB97M-V's net reactions are 28 kJ/mol (109%) too favourable for the four in which HF replaces a borate's OH, and 6 (47%) off on average for the rest.", "smiles": "OO + O[Si](O)(O)O[Si](O)(O)F >> OO[Si](O)(O)F + O[Si](O)(O)O", "free_energy_at_25_C_kJ_per_mol": {"ωB97M-V": 32.0, "PBE0-D3(BJ)": 33.8, "r²SCAN-D4": 29.2, "LC-ωPBE-D3(BJ)": 36.5, "CCSD(T)": 33.0, "ωB97M-V in C-PCM": 32.4}, "energy_without_thermal_terms_by_ωB97M-V_kJ_per_mol": 36.3}, "starts_in_the_search": 10124, "series": ["Si–OSi(OH)₃, with OH or F on the centre, in which what changes is the number of F groups on the centre", "M(OH)₂F–OM(OH)₃, in which what changes is the element M", "Si(OH)₂F–OSi(OH)₃ with each etchant"], "structures_ang": {"the separate cluster": ["O -1.373 -2.008 1.056", "Si -1.193 -0.834 -0.059", "O -0.459 -1.336 -1.431", "O -2.723 -0.322 -0.278", "O -0.245 0.373 0.488", "Si 1.176 1.127 0.499", "O 1.483 1.993 -0.837", "O 2.341 0.025 0.709", "F 1.125 2.130 1.755", "H -0.593 -2.498 1.358", "H -0.848 -2.066 -1.935", "H -2.898 0.391 -0.910", "H 0.929 2.752 -1.075", "H 3.277 0.275 0.660"], "the reactants' complex": ["O 0.511 1.513 0.974", "Si -0.516 2.089 -0.171", "O -2.020 2.087 0.451", "O -0.135 3.605 -0.654", "O -0.407 1.174 -1.514", "Si -0.028 -0.331 -2.049", "O 1.441 -0.798 -1.719", "O -1.183 -1.382 -1.507", "F -0.310 -0.211 -3.643", "O 0.202 -2.844 0.379", "O 1.598 -2.725 0.026", "O 2.813 0.778 -0.114", "O -2.726 -0.505 0.748", "O -0.296 -0.870 2.132", "H 1.436 1.281 0.658", "H -2.400 1.182 0.617", "H -0.127 4.315 0.005", "H 0.085 -2.158 1.094", "H -0.804 -2.067 -0.905", "H 1.581 -1.989 -0.677", "H 2.361 0.153 -0.760", "H 3.343 0.211 0.466", "H -2.382 -0.831 -0.110", "H -2.015 -0.744 1.381", "H -0.073 -0.930 3.073", "H 0.052 -0.001 1.818"], "saddle 1": ["O 0.504 -1.619 0.697", "Si -0.103 -1.714 -0.816", "O -1.704 -1.414 -0.904", "O 0.030 -3.230 -1.415", "O 0.721 -0.638 -1.732", "Si 1.439 0.830 -1.781", "O 0.555 2.096 -1.220", "O 3.080 0.853 -1.713", "F 1.292 1.133 -3.385", "O 1.797 0.518 0.543", "O 1.243 1.663 1.257", "O -1.271 1.101 2.053", "O -1.298 -1.595 2.735", "O -2.081 1.276 -0.640", "H 1.045 -0.728 0.790", "H -1.962 -0.463 -0.832", "H 0.873 -3.694 -1.306", "H 0.699 2.229 -0.245", "H 3.384 0.768 -0.793", "H 0.355 1.354 1.598", "H -1.362 0.164 2.344", "H -1.696 1.145 1.170", "H -0.602 -1.715 2.042", "H -0.852 -1.774 3.577", "H -2.824 1.760 -1.033", "H -1.263 1.694 -0.991"], "intermediate 1": ["O -0.296 -2.056 0.081", "Si -0.794 -1.019 1.248", "O -2.421 -0.928 1.216", "O -0.346 -1.653 2.693", "O -0.093 0.429 1.047", "Si 0.408 1.587 -0.042", "O 0.827 3.059 0.617", "O 0.481 1.214 -1.681", "F -1.181 2.170 -0.291", "O 2.129 0.961 0.033", "O 2.664 0.988 1.379", "O -3.205 0.431 -1.000", "O 2.263 -1.675 -0.609", "O -1.218 -0.924 -2.426", "H 0.670 -2.010 -0.166", "H -2.818 -0.453 0.438", "H -0.550 -1.155 3.499", "H 1.747 3.101 0.915", "H 1.343 0.899 -1.993", "H 2.061 0.392 1.863", "H -2.631 1.198 -0.800", "H -2.654 -0.091 -1.630", "H 2.901 -2.098 -0.015", "H 2.307 -0.706 -0.395", "H -0.626 -0.150 -2.300", "H -0.968 -1.509 -1.682"], "saddle 2": ["O -0.334 2.173 -0.620", "Si -0.188 0.663 -1.318", "O -1.526 0.320 -2.198", "O 1.008 0.672 -2.433", "O 0.063 -0.316 -0.067", "Si -0.611 -0.155 2.178", "O -1.146 1.337 1.801", "O 0.962 -0.395 2.531", "F -1.184 -0.178 3.719", "O -1.551 -1.505 1.790", "O -1.479 -2.151 0.501", "O 2.548 -1.028 0.349", "O -3.557 -0.801 -0.772", "O 3.545 0.782 -1.458", "H -0.683 2.908 -1.144", "H -2.317 -0.018 -1.706", "H 1.939 0.793 -2.115", "H -0.875 1.753 0.950", "H 1.611 -0.598 1.823", "H -0.799 -1.546 0.034", "H 2.725 -1.975 0.239", "H 1.612 -0.878 0.027", "H -2.948 -1.385 -0.263", "H -3.929 -0.195 -0.113", "H 3.764 1.602 -0.988", "H 3.350 0.122 -0.749"], "the products' complex": ["O 3.022 -2.043 -2.320", "Si 1.734 -1.414 -1.522", "O 0.404 -1.715 -2.427", "O 1.619 -2.089 -0.038", "O 2.073 0.182 -1.419", "Si -0.377 1.948 0.763", "O -0.800 3.141 1.859", "O -1.469 1.360 -0.375", "F 0.234 3.086 -0.357", "O -0.531 0.799 3.195", "O -1.110 0.721 1.868", "O -0.754 -1.913 1.193", "O -1.959 -1.185 -1.213", "O 1.162 1.269 0.874", "H 2.964 -2.958 -2.630", "H -0.489 -1.535 -2.036", "H 0.750 -2.029 0.453", "H -0.481 4.027 1.637", "H -1.424 1.837 -1.217", "H -2.810 -1.248 -1.671", "H -0.853 -0.977 1.500", "H -1.324 -1.930 0.397", "H -1.875 -0.248 -0.901", "H 1.791 0.637 -0.586", "H 1.232 0.554 1.524", "H -0.728 1.722 3.448"]}, "run_times": ["search by a learned potential (OrbMol-v2) plus a model of solvation (26 atoms): 616 s on 32 vCPUs (Intel Xeon).", "convergence of saddles, with the descents to their ends, by B3LYP-D4 in C-PCM water, in PySCF, 2 runs (26 atoms): 653 to 832 s each on 8 vCPUs (AMD EPYC).", "relaxation of the lowest candidates by B3LYP-D4 in C-PCM water, in PySCF, 4 runs (14 to 26 atoms): 283 to 462 s each on 8 vCPUs (AMD EPYC).", "vibrations by B3LYP-D4 in C-PCM water, in PySCF, 5 runs (26 atoms): 525 to 904 s each on 32 vCPUs (AMD EPYC, Intel Xeon).", "search by a learned potential (OrbMol-v2) plus a model of solvation, 2 runs (12 to 14 atoms): 110 to 329 s each on 16 vCPUs (AMD EPYC, Intel Xeon).", "vibrations by B3LYP-D4 in C-PCM water, in PySCF (14 atoms): 184 s on 16 vCPUs (AMD EPYC).", "relaxation of the lowest candidates by B3LYP-D4 in C-PCM water, in PySCF, 4 runs (4 to 12 atoms): 19 to 139 s each on 4 vCPUs (AMD EPYC).", "vibrations by B3LYP-D4 in C-PCM water, in PySCF, 4 runs (4 to 12 atoms): 13 to 170 s each on 4 vCPUs (AMD EPYC).", "search by a learned potential (OrbMol-v2) plus a model of solvation, 3 runs (4 to 9 atoms): 60 to 208 s each on 4 vCPUs (AMD EPYC).", "def2-TZVPD single points in PySCF, in four functionals in SMD water, and in ωB97M-V also in C-PCM and a vacuum, 5 runs (26 atoms): 578 to 725 s each on 8 vCPUs (AMD EPYC, Intel Xeon).", "def2-TZVPD single points in PySCF, in four functionals in SMD water, and in ωB97M-V also in C-PCM and a vacuum, 5 runs (4 to 14 atoms): 22 to 247 s each on 4 vCPUs (AMD EPYC, Intel Xeon)."]}